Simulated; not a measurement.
{"formula": "PbHfS3", "space_group": "Pnma", "property": "orbital make-up of the electronic states", "method": {"name": "r²SCAN, with Löwdin's projections of the states", "program": "our DFT code", "known_error": "In our tests on 61 crystals, our DFT code and VASP agreed within 0.05 eV on a centre and 1 point on a share nine times in ten, but another choice of orbitals often changes a share by 10 to 60% of itself, and typically moves a centre by 0.1 eV, or by 0.3 for an early metal's d and 0.7 for a metal's p."}, "notes": ["Our DFT code projects the states on free atoms' orbitals, made orthogonal by Löwdin's method, and our own script averages over energy, so counts and shares are approximate.", "A shell's centre is the mean energy of the middle 80% of its filled states, over all its element's atoms, and its marks are the means around their 10% and 90% points. Its count includes its share of the bonds, so a formally empty shell has one too.", "Energies are from the valence-band top, and states are counted down to −17 eV. A shell may have gaps between its marks, so its centre is a mean and needn't be a level. Weight in a distant band can pull a mark far out, and the centre too.", "The shares of the highest filled and the lowest empty state are means over any states that are degenerate with them. Those within 0.3 eV can differ, since a flatter band nearby can outweigh that state.", "The rest of the states lies in shells that aren't named, such as most elements' outer s, or in no orbital, as between the atoms. Most metals' empty p shells aren't projected on, so their neighbours' counts and shares take in part of that weight.", "These states are calculated without spin–orbit coupling, which would split Hf 5d and Pb 6p."], "caution": "The crystal's structure or ground state is in some doubt; see the notes after the results.", "structure": {"cell": {"a": 9.181, "b": 3.765, "c": 14.055}, "sites": [["Pb", "4c", 0.0249, 0.25, 0.1734], ["Hf", "4c", 0.1644, 0.25, 0.5492], ["S", "4c", 0.0107, 0.25, 0.3961], ["S", "4c", 0.1725, 0.25, 0.9911], ["S", "4c", 0.2696, 0.25, 0.7131]], "relaxed_in": "r²SCAN", "starting_structure": "a measured one from the Crystallography Open Database"}, "values": {"filled_shells": {"Pb 6s": {"electrons_per_atom": 1.9, "centre_eV": -6.69, "lower_mark_eV": -9.5, "upper_mark_eV": -1.5}, "Pb 6p": {"electrons_per_atom": 1.5, "centre_eV": null, "lower_mark_eV": null, "upper_mark_eV": -1.1}, "Hf 5d": {"electrons_per_atom": 2.5, "centre_eV": null, "lower_mark_eV": null, "upper_mark_eV": -1.5}, "S 3p": {"electrons_per_atom": 4.7, "centre_eV": -2.24, "lower_mark_eV": -4.2, "upper_mark_eV": -0.7}}, "shares_within_0.3_eV_of_the_valence_band_top_percent": {"S 3p": 84, "Pb 6s": 8, "Pb 6p": 3, "Hf 5d": 3, "the rest": 2}, "shares_within_0.3_eV_of_the_conduction_band_bottom_percent": {"Hf 5d": 64, "S 3p": 13, "Pb 6p": 12, "the rest": 11}, "shares_of_the_highest_filled_state_percent": {"S 3p": 81, "Pb 6s": 13, "Hf 5d": 3, "Pb 6p": 2, "the rest": 1}, "shares_of_the_lowest_empty_state_percent": {"Hf 5d": 73, "S 3p": 12, "Pb 6p": 3, "the rest": 13}}, "ground_state": {"method": "r²SCAN", "program": "our DFT code", "energy_above_hull_meV_per_atom": 0, "magnetic_order": "none"}, "notes_on_the_results": {"notes": ["Part of Pb 6p lies far down, among the s bands, which pull its lower mark down to −12.2 eV, and can pull its centre too, which comes out at −3.88 eV, so neither is given as a value.", "Part of Hf 5d lies far down, among the s bands, which pull its lower mark down to −11.7 eV, and can pull its centre too, which comes out at −3.76 eV, so neither is given as a value.", "The remaining notes are on the crystal's structure and ground state.", "Spin–orbit coupling narrows the gap in r²SCAN little, if at all. In our tests on such compounds of Pb, Bi or Po, that gap was typically 20 to 30% narrower than HSE06's, which may itself be too wide."]}, "run_times": {"this_property": ["Our DFT code, r²SCAN single point with density of states (20 atoms, 63 k-points, 360-point k-mesh for the density of states): 56 s on 16 vCPUs (AMD EPYC)."]}}